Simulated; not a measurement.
{"formula": "Hf3Ru4Al", "space_group": "Pmmm", "property": "relaxed structure and formation energy", "method": {"name": "r²SCAN", "program": "dft", "known_error": "On alloys and other crystals with few anions or none in our tests, it missed measured formation enthalpies by 0.05 eV per atom and volumes by 1.5% on average. Its competing phases and elements may have used any of our builds. Put on one zero, their energies agreed within 0.13 meV per atom in nine of ten, but about one magnetic run in fifty ended in another state."}, "notes": ["A learned potential took the relaxation's first steps, and DFT finished it. No distortion of lower symmetry was looked for, except any that an order of spins or orbitals brings, so the crystal may be unstable against one.", "The values with spin–orbit coupling rest on a further run, with no atom moved. All the others leave it out.", "The hull is built from a list of measured and predicted phases of these elements, in the same method. Most of those were relaxed by a learned potential and then loosely by DFT, which in a few left the potential's cell as it was.", "In our tests the cohesive energies of 22 transition metals missed by 0.4 eV per atom on average, and a compound carries its elements' errors in proportion.", "The states at the Fermi level are averaged over about 0.1 eV.", "A label such as Hf1 counts that element's sites, in the structure's order.", "The formation energy is relative to hcp Hf, hcp Ru and fcc Al."], "values": {"formation_energy_eV_per_atom": -0.841, "energy_above_hull_meV_per_atom": 9, "cohesive_energy_eV_per_atom": 6.82, "band_gap_eV": 0.0, "states_at_fermi_level_per_eV_per_atom": 0.26, "unenhanced_sommerfeld_coefficient_mJ_per_K2_per_mol_of_atoms": 0.62, "density_g_per_cm3": 12.55, "volume_Å3_per_atom": 15.99, "magnetic_order": "none", "formation_energy_with_spin_orbit_eV_per_atom": -0.848, "band_gap_with_spin_orbit_eV": 0.0, "states_at_fermi_level_with_spin_orbit_per_eV_per_atom": 0.27, "dimensions_of_bonding": 3, "is_polar": false, "nearest_neighbours_Å": {"Hf–Ru": 2.67, "Ru–Al": 2.71}, "neighbours": {"Hf1": "8 Ru (4 at 2.75 and 4 at 2.79 Å) and 6 Hf (2 at 3.20 and 4 at 3.23 Å)", "Hf2": "8 Ru (2 at 2.67, 4 at 2.75 and 2 at 2.83 Å), 2 Al at 3.09 Å and 4 Hf (2 at 3.20 and 2 at 3.23 Å)", "Ru1": "8 Hf (4 at 2.75 and 4 at 2.83 Å) and 6 Ru at 3.20 Å", "Ru2": "4 Hf at 2.67 Å, 4 Al at 2.75 Å and 6 Ru (4 at 3.13 and 2 at 3.20 Å)", "Ru3": "2 Al at 2.71 Å, 6 Hf (4 at 2.75 and 2 at 2.79 Å) and 6 Ru (2 at 3.13 and 4 at 3.20 Å)", "Al": "8 Ru (4 at 2.71 and 4 at 2.75 Å), 4 Hf at 3.09 Å and 2 Al at 3.20 Å"}, "lowest_mixture_of_other_formulas": [{"formula": "Hf5Ru6Al", "space_group": "Immm", "share_of_atoms": 0.875, "formation_energy_eV_per_atom": -0.861, "structure_is_from": "Alexandria"}, {"formula": "HfRu6Al5", "space_group": "Immm", "share_of_atoms": 0.125, "formation_energy_eV_per_atom": -0.744, "structure_is_from": "Alexandria"}], "energy_above_that_mixture_meV_per_atom": 5}, "structure": {"cell": {"a": 3.2, "b": 4.468, "c": 8.945}, "sites": [["Hf", "1a", 0, 0, 0], ["Hf", "2r", 0, 0.5, 0.2612], ["Ru", "1f", 0.5, 0.5, 0], ["Ru", "1h", 0.5, 0.5, 0.5], ["Ru", "2s", 0.5, 0, 0.2554], ["Al", "1c", 0, 0, 0.5]], "relaxed_in": "r²SCAN", "before_relaxation": {"source": "a calculated one from the Alexandria database", "space_group": "Pmmm", "cell": {"a": 3.214, "b": 4.49, "c": 8.988}, "sites": [["Hf", "1a", 0, 0, 0], ["Hf", "2r", 0, 0.5, 0.2612], ["Ru", "1f", 0.5, 0.5, 0], ["Ru", "1h", 0.5, 0.5, 0.5], ["Ru", "2s", 0.5, 0, 0.2553], ["Al", "1c", 0, 0, 0.5]]}}, "notes_on_the_results": {"notes": ["The crystal lies 9 meV per atom above another structure of this formula, one built by analogy with a form of Hf₃Ru₄In, in space group R-3m. That structure has a formation energy of −0.850 eV per atom and 16.0 Å³ per atom, and is listed with 8 atoms in its primitive cell. On its own mesh of k-points, that structure's gap is zero in r²SCAN.", "The relaxed crystal is itself among the listed phases, one from Alexandria.", "No lower state came from starting with parallel spins."]}, "run_times": {"relaxation_and_ground_state": ["The learned potential PET-MAD, first guess at the structure, which DFT may not use (8 atoms): 8 s on 4 vCPUs (AMD EPYC).", "r²SCAN single point, 5 runs (8 atoms): from 10 s (252 k-points, light settings) to 33 s (704 k-points) on 4 vCPUs (Intel Xeon), summing to 1.9 min.", "r²SCAN relaxation, 2 runs (8 atoms): 12 s (288 k-points, 5 steps) and 16 s (704 k-points, 4 steps) on 16 vCPUs (Intel Xeon).", "r²SCAN single point with band energies (8 atoms, 378 k-points, bands at 296 k-points): 24 s on 16 vCPUs (Intel Xeon).", "r²SCAN single point with density of states (8 atoms, 180 k-points, 1,440-point k-mesh for the density of states): 14 s on 16 vCPUs (Intel Xeon).", "r²SCAN+SOC single point with density of states (8 atoms, 180 k-points, 1,440-point k-mesh for the density of states): 32 s on 16 vCPUs (AMD EPYC).", "Together these used 34 vCPU-minutes."]}}